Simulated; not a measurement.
{"formula": "La2GeBi", "space_group": "Cmcm", "property": "orbital make-up of the electronic states", "method": {"name": "r²SCAN+rVV10, with Löwdin's projections of the states", "program": "our DFT code", "known_error": "In our tests on 61 crystals, our DFT code and VASP agreed within 0.05 eV on a centre and 1 point on a share nine times in ten, but another choice of orbitals often changes a share by 10 to 60% of itself, and typically moves a centre by 0.1 eV, or by 0.3 for an early metal's d and 0.7 for a metal's p."}, "notes": ["Our DFT code projects the states on free atoms' orbitals, made orthogonal by Löwdin's method, and our own script averages over energy, so counts and shares are approximate.", "A shell's centre is the mean energy of the middle 80% of its filled states, over all its element's atoms, and its marks are the means around their 10% and 90% points. Its count includes its share of the bonds, so a formally empty shell has one too.", "Energies are from the Fermi level, and states are counted down to −12 eV, or −17 for La 5d, Ge 4s, Ge 4p, Bi 6s and Bi 6p. A shell may have gaps between its marks, so its centre is a mean and needn't be a level. Weight in a distant band can pull a mark far out, and the centre too.", "Densities of states are of both spins, and are converged to about 5%, except beside narrow peaks and in dips. Those at the Fermi level are averaged over about 0.1 eV, so beside a steep edge they take in its tail.", "The rest of the states lies in shells that aren't named, such as most elements' outer s, or in no orbital, as between the atoms. Most metals' empty p shells aren't projected on, so their neighbours' counts and shares take in part of that weight.", "The d shell of La is wide enough to take in part of the neighbours' states, so its weight in the filled states and at the Fermi level can be too high.", "The f shell of La is empty in the free atom, so its count is mixed in from other states, and its weight in the filled states and at the Fermi level depends much on the projection.", "These states are calculated without spin–orbit coupling, which would split Bi 6p."], "structure": {"cell": {"a": 4.69, "b": 24.689, "c": 4.398}, "sites": [["La", "4c", 0, 0.0595, 0.25], ["La", "4c", 0, 0.3214, 0.25], ["Ge", "4c", 0, 0.4612, 0.25], ["Bi", "4c", 0, 0.1885, 0.25]], "relaxed_in": "r²SCAN+rVV10", "starting_structure": "a calculated one from the Alexandria database"}, "values": {"filled_shells": {"La 5d": {"electrons_per_atom": 2.1, "centre_eV": null, "lower_mark_eV": null, "upper_mark_eV": -0.3}, "La 4f": {"electrons_per_atom": 0.1, "centre_eV": -1.51, "lower_mark_eV": -4.3, "upper_mark_eV": -0.3}, "Ge 4s": {"electrons_per_atom": 1.4, "centre_eV": -8.07, "lower_mark_eV": -9.4, "upper_mark_eV": -6.0}, "Ge 4p": {"electrons_per_atom": 2.8, "centre_eV": -2.06, "lower_mark_eV": -4.0, "upper_mark_eV": -0.9}, "Bi 6s": {"electrons_per_atom": 1.5, "centre_eV": -10.5, "lower_mark_eV": -10.8, "upper_mark_eV": -10.2}, "Bi 6p": {"electrons_per_atom": 3.6, "centre_eV": -2.0, "lower_mark_eV": -3.1, "upper_mark_eV": -1.2}}, "states_at_the_fermi_level_per_eV_per_atom": 0.54, "mean_states_per_eV_per_atom_in_ranges_from_the_fermi_level": {"−1.5 to 0 eV": 0.56, "−0.3 to 0 eV": 0.64, "0 to 0.3 eV": 0.49, "0 to 1.5 eV": 0.7}, "shares_at_the_fermi_level_percent": {"La 5d": 63, "Ge 4p": 20, "La 4f": 7, "Bi 6p": 5, "Ge 4s": 1, "the rest": 4}, "states_at_the_fermi_level_per_eV_per_atom_of_its_element": {"La 5d": 0.68, "La 4f": 0.071, "Ge 4s": 0.025, "Ge 4p": 0.44, "Bi 6s": 0.003, "Bi 6p": 0.099}}, "ground_state": {"method": "r²SCAN+rVV10", "program": "our DFT code", "energy_above_hull_meV_per_atom": 99, "magnetic_order": "none"}, "notes_on_the_results": {"notes": ["Part of La 5d lies far down, among the s bands, which pull its lower mark down to −6.9 eV, and can pull its centre too, which comes out at −1.96 eV, so neither is given as a value.", "Within 1.5 eV of the Fermi level the density of states, per eV and atom and averaged over about 0.1 eV, is highest (1.33) at the upper end of that range. Within 1.5 eV of the Fermi level it is lowest (0.12) at −0.60 eV."]}, "run_times": {"this_property": ["Our DFT code, r²SCAN+rVV10 single point with density of states (8 atoms, 8×8×8 k-mesh, 2,940-point k-mesh for the density of states): 70 s on 16 vCPUs (AMD EPYC)."]}}